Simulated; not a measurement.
{"formula": "LiSr3RuO6", "space_group": "R-3c", "property": "infrared spectrum", "method": {"name": "r²SCAN, from the harmonic vibrations at Γ and the Born charges, with those charges from Berry phases, and with the electronic permittivity in HSE06", "program": "dft", "known_error": "In our tests of r²SCAN on 200 measured infrared and Raman lines of 41 crystals, half of the frequencies were within 1.6% and nine in ten within 7%, soft ones worst, but no intensity was compared with a measurement; none of those tests was on a magnet."}, "notes": ["In our tests HSE06's electronic permittivity was 5% below the measured one in MnO, and 7 to 25% below PBEsol+U's in four oxides.", "By symmetry, the optical modes are 4A1g + 10Eg, seen in Raman spectra alone; 6A2u + 11Eu, seen in infrared spectra alone; and 5A1u + 6A2g, seen in neither.", "Only a few kinds of bond are examined in naming a mode's motion, so it may also stretch others.", "The lines are at their harmonic, transverse frequencies. Stability away from Γ wasn't calculated. Intensities are areas, averaged over directions and for a mole of the formula as it's written. A relative one has the largest as 100, and is null where symmetry forbids the line. Brackets give the direction of the field that is absorbed. Only the main shares of the kinetic energy are given.", "The remaining notes are on the crystal's structure and ground state.", "r²SCAN can choose the wrong magnetic order, or give one to a crystal that really has none."], "caution": "Some of these results are doubtful; see the notes after them.", "structure": {"cell": {"a": 9.643, "c": 11.088}, "sites": [["Li", "6a", 0, 0, 0.25], ["Sr", "18e", 0.3587, 0, 0.25], ["Ru", "6b", 0, 0, 0], ["O", "36f", 0.0216, 0.1739, 0.395]], "relaxed_in": "r²SCAN", "starting_structure": "a calculated one from the Materials Project"}, "values": {"infrared_active_lines": 17, "strongest_line_cm-1": 560, "its_intensity_km_per_mol": 1943, "total_intensity_km_per_mol": 9430, "highest_polar_longitudinal_frequency_cm-1": 687, "lines": [{"frequency_cm-1": 111, "symmetry": "A2u (∥ c)", "relative_intensity": 0, "raman_active": false, "kinetic_energy": "Sr 78%, Ru 15%"}, {"frequency_cm-1": 114, "symmetry": "Eu (⊥ c)", "relative_intensity": 0, "raman_active": false, "kinetic_energy": "Sr 94%"}, {"frequency_cm-1": 119, "symmetry": "A2g", "relative_intensity": null, "raman_active": false, "kinetic_energy": "Sr 97%"}, {"frequency_cm-1": 121, "symmetry": "A1g", "relative_intensity": null, "raman_active": true, "kinetic_energy": "Sr 100%"}, {"frequency_cm-1": 124, "symmetry": "Eg", "relative_intensity": null, "raman_active": true, "kinetic_energy": "Sr 83%"}, {"frequency_cm-1": 135, "symmetry": "Eu (⊥ c)", "relative_intensity": 1, "raman_active": false, "kinetic_energy": "Sr 50%, Ru 29%"}, {"frequency_cm-1": 138, "symmetry": "A1u", "relative_intensity": null, "raman_active": false, "kinetic_energy": "Sr 61%, Ru 30%"}, {"frequency_cm-1": 150, "symmetry": "Eg", "relative_intensity": null, "raman_active": true, "kinetic_energy": "Sr 96%"}, {"frequency_cm-1": 163, "symmetry": "A2u (∥ c)", "relative_intensity": 0, "raman_active": false, "kinetic_energy": "Sr 52%, Ru 26%, Li 19%"}, {"frequency_cm-1": 167, "symmetry": "Eg", "relative_intensity": null, "raman_active": true, "kinetic_energy": "Sr 59%, O 41%"}, {"frequency_cm-1": 177, "symmetry": "Eu (⊥ c)", "relative_intensity": 15, "raman_active": false, "kinetic_energy": "Ru 43%, O 29%, Li 17%", "motion": "shifts RuO₆ groups"}, {"frequency_cm-1": 186, "symmetry": "A2g", "relative_intensity": null, "raman_active": false, "kinetic_energy": "Sr 93%"}, {"frequency_cm-1": 193, "symmetry": "Eg", "relative_intensity": null, "raman_active": true, "kinetic_energy": "O 94%", "motion": "turns RuO₆ groups"}, {"frequency_cm-1": 195, "symmetry": "Eg", "relative_intensity": null, "raman_active": true, "kinetic_energy": "Sr 41%, O 37%, Li 23%"}, {"frequency_cm-1": 195, "symmetry": "A2g", "relative_intensity": null, "raman_active": false, "kinetic_energy": "O 95%", "motion": "turns RuO₆ groups"}, {"frequency_cm-1": 199, "symmetry": "A1u", "relative_intensity": null, "raman_active": false, "kinetic_energy": "Ru 40%, Sr 37%, O 23%", "motion": "shifts RuO₆ groups"}, {"frequency_cm-1": 204, "symmetry": "Eu (⊥ c)", "relative_intensity": 63, "raman_active": false, "kinetic_energy": "Sr 41%, O 35%"}, {"frequency_cm-1": 216, "symmetry": "Eu (⊥ c)", "relative_intensity": 1, "raman_active": false, "kinetic_energy": "Sr 43%, Li 32%, O 18%"}, {"frequency_cm-1": 217, "symmetry": "A1g", "relative_intensity": null, "raman_active": true, "kinetic_energy": "O 100%", "motion": "turns RuO₆ groups"}, {"frequency_cm-1": 238, "symmetry": "A2u (∥ c)", "relative_intensity": 86, "raman_active": false, "kinetic_energy": "O 45%, Li 44%"}, {"frequency_cm-1": 258, "symmetry": "Eg", "relative_intensity": null, "raman_active": true, "kinetic_energy": "Li 56%, O 30%"}, {"frequency_cm-1": 262, "symmetry": "A2u (∥ c)", "relative_intensity": 1, "raman_active": false, "kinetic_energy": "O 96%", "motion": "bends RuO₆ groups"}, {"frequency_cm-1": 287, "symmetry": "Eu (⊥ c)", "relative_intensity": 2, "raman_active": false, "kinetic_energy": "O 99%", "motion": "bends RuO₆ groups"}, {"frequency_cm-1": 293, "symmetry": "A2g", "relative_intensity": null, "raman_active": false, "kinetic_energy": "Li 67%, O 29%"}, {"frequency_cm-1": 297, "symmetry": "A1u", "relative_intensity": null, "raman_active": false, "kinetic_energy": "O 99%", "motion": "bends RuO₆ groups"}, {"frequency_cm-1": 335, "symmetry": "Eu (⊥ c)", "relative_intensity": 40, "raman_active": false, "kinetic_energy": "O 75%, Ru 17%", "motion": "bends RuO₆ groups"}, {"frequency_cm-1": 364, "symmetry": "Eu (⊥ c)", "relative_intensity": 8, "raman_active": false, "kinetic_energy": "O 69%, Ru 21%", "motion": "bends RuO₆ groups"}, {"frequency_cm-1": 373, "symmetry": "Eg", "relative_intensity": null, "raman_active": true, "kinetic_energy": "O 97%", "motion": "bends RuO₆ groups"}, {"frequency_cm-1": 382, "symmetry": "A2g", "relative_intensity": null, "raman_active": false, "kinetic_energy": "O 71%, Li 27%", "motion": "bends RuO₆ groups"}, {"frequency_cm-1": 400, "symmetry": "Eu (⊥ c)", "relative_intensity": 34, "raman_active": false, "kinetic_energy": "O 75%, Ru 19%", "motion": "bends RuO₆ groups"}, {"frequency_cm-1": 403, "symmetry": "Eg", "relative_intensity": null, "raman_active": true, "kinetic_energy": "O 94%", "motion": "bends RuO₆ groups"}, {"frequency_cm-1": 414, "symmetry": "A1g", "relative_intensity": null, "raman_active": true, "kinetic_energy": "O 100%", "motion": "bends RuO₆ groups"}, {"frequency_cm-1": 417, "symmetry": "A2u (∥ c)", "relative_intensity": 0, "raman_active": false, "kinetic_energy": "O 54%, Li 28%, Ru 18%", "motion": "bends RuO₆ groups"}, {"frequency_cm-1": 436, "symmetry": "A1u", "relative_intensity": null, "raman_active": false, "kinetic_energy": "O 83%, Ru 17%", "motion": "bends RuO₆ groups"}, {"frequency_cm-1": 499, "symmetry": "Eu (⊥ c)", "relative_intensity": 50, "raman_active": false, "kinetic_energy": "O 83%", "motion": "stretches Ru–O antisymmetrically"}, {"frequency_cm-1": 507, "symmetry": "A2u (∥ c)", "relative_intensity": 84, "raman_active": false, "kinetic_energy": "O 77%, Ru 18%", "motion": "stretches Ru–O antisymmetrically"}, {"frequency_cm-1": 539, "symmetry": "Eg", "relative_intensity": null, "raman_active": true, "kinetic_energy": "O 100%", "motion": "stretches Ru–O antisymmetrically"}, {"frequency_cm-1": 560, "symmetry": "Eu (⊥ c)", "relative_intensity": 100, "raman_active": false, "kinetic_energy": "O 84%", "motion": "stretches Ru–O antisymmetrically"}, {"frequency_cm-1": 563, "symmetry": "A1u", "relative_intensity": null, "raman_active": false, "kinetic_energy": "O 86%", "motion": "stretches Ru–O antisymmetrically"}, {"frequency_cm-1": 580, "symmetry": "Eg", "relative_intensity": null, "raman_active": true, "kinetic_energy": "O 97%", "motion": "stretches Ru–O antisymmetrically"}, {"frequency_cm-1": 665, "symmetry": "A2g", "relative_intensity": null, "raman_active": false, "kinetic_energy": "O 99%", "motion": "stretches Ru–O symmetrically"}, {"frequency_cm-1": 679, "symmetry": "A1g", "relative_intensity": null, "raman_active": true, "kinetic_energy": "O 100%", "motion": "stretches Ru–O symmetrically"}]}, "ground_state": {"method": "r²SCAN", "program": "dft", "energy_above_hull_meV_per_atom": 0, "magnetic_order": "antiferromagnetic"}, "notes_on_the_results": {"notes": ["The second strongest line, at 238 cm⁻¹, is 86% as strong as the strongest, so a small error could make them change places.", "The Born charges, as means over directions and each element's atoms, are 0.97 for Li, 2.64 for Sr, 5.33 for Ru and −2.37 for O. A line's dipole needn't follow from the mean Born charges, since their principal values run from 0.59 to 1.74 for Li, from 2.06 to 3.20 for Sr and from −3.84 to −1.61 for O.", "The remaining notes are on the crystal's structure and ground state.", "Without a U, the gap in r²SCAN of a compound with moments on an open d shell can be several times too narrow.", "The ground state leaves out spin–orbit coupling, which is strong on Ru, and can change or remove the moments, and with them the order and any gap."]}, "run_times": {"this_property": ["r²SCAN finite-difference Γ-point phonons with their ground state (22 atoms, 54 k-points, spin-polarised): 4.2 min on 16 vCPUs (AMD EPYC).", "r²SCAN single point with Berry-phase polarisation, 13 runs (22 atoms, 5×5×5 k-mesh, spin-polarised): 7 to 41 s each on 16 vCPUs (AMD EPYC), summing to 7.0 min.", "HSE06 single point (22 atoms, 3×3×3 k-mesh, spin-polarised): 30 s on 16 vCPUs (AMD EPYC).", "HSE06 DFPT permittivity and Born charges with their ground state (22 atoms, 3×3×3 k-mesh, further k-points of its own for the field's response, spin-polarised): 3.4 min on 32 vCPUs (AMD EPYC).", "Together these used 4.9 vCPU-hours."]}}